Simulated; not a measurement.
{"formula": "La4SiO8", "space_group": "Pnma", "property": "self-trapping of a carrier as a small polaron", "of": {"carrier": "electron"}, "method": {"name": "r²SCAN supercell at one k-point, searched from several distortions in PBEsol, with the carrier's self-interaction avoided by taking its energy from an orbital of the distorted, neutral cell and its forces from a run with a twentieth of it, and corrected for the cell's size", "program": "VASP 6.6.1, with our DFT code for the permittivities, and pydefect 0.10.1 for the correction", "known_error": "In 34 cases in oxides and halides, of which only three were free holes, it agreed with measurement on whether a carrier traps itself."}, "notes": ["The remaining notes are on the crystal's structure and ground state.", "The gap in r²SCAN is typically 20 to 30% too narrow, by our tests."], "caution": "Some of these results are doubtful; see the notes after them.", "structure": {"cell": {"a": 18.127, "b": 7.642, "c": 5.795}, "sites": [["La", "4c", 0.0095, 0.25, 0.0124], ["La", "4c", 0.2185, 0.25, 0.0275], ["La", "8d", 0.1053, 0.0085, 0.514], ["Si", "4c", 0.3082, 0.25, 0.4927], ["O", "4c", 0.1166, 0.25, 0.2592], ["O", "4c", 0.1246, 0.25, 0.7688], ["O", "4c", 0.3386, 0.25, 0.7605], ["O", "4c", 0.3764, 0.25, 0.3014], ["O", "8d", 0.0043, 0.5148, 0.26], ["O", "8d", 0.2409, 0.5747, 0.9328]], "relaxed_in": "r²SCAN", "starting_structure": "a guess, made by putting other elements into another crystal's structure, and relaxing or resizing it with learned potentials"}, "values": {"trapping_energy_eV": null}, "ground_state": {"method": "r²SCAN", "program": "our DFT code", "energy_above_hull_meV_per_atom": 0, "magnetic_order": "none"}, "notes_on_the_results": {"notes": ["The supercell has 104 atoms, and its images lie 9.6 Å apart. In that cell, at one mean-value k-point, away from Γ, VASP relaxed four starting distortions with PBEsol, and then with r²SCAN the two lowest that stayed localised. In r²SCAN, at that k-point, the undistorted cell's lowest empty orbital is 86% on La and 13% on O, counting only what lies within spheres about the atoms, which would miss much of it if it is s-like. The electron's level is the energy of the lowest empty orbital of the distorted, neutral cell.", "Self-trapping energy: not settled, since the electron is bound by 0.66 eV on La, whose empty 4f levels r²SCAN puts too low, so neither the site nor the energy can be trusted.", "In the lowest state whose relaxation finished in r²SCAN, the electron traps itself and gains 0.66 eV over a free one at the conduction-band bottom, and its level lies 1.57 eV below that edge. These numbers, and the structure below, are only for information and may be wrong.", "The carrier is shared by two La, which close from 3.95 to 3.81 Å and hold 21% of its orbital each.", "These energies already include pydefect's correction for the cell's small size, mostly for the ions' polarisation beyond it. It lowers the electron's energy by 0.28 eV and deepens its level by 0.54 eV, but those parts depend on the supercell. The correction uses a high-frequency permittivity of 3.8 to 4.0 by axis, and a static permittivity of 15.2 to 19.7 by axis."]}, "run_times": {"this_property": ["Our DFT code, r²SCAN single point (52 atoms, 12 k-points): 14 s on 4 vCPUs (AMD EPYC).", "Our DFT code, r²SCAN DFPT Γ-point phonons, permittivity and Born charges with their ground state (52 atoms, 12 k-points, further k-points of its own for the field's response): 3.9 min on 16 vCPUs (Intel Xeon).", "pydefect, finite-size charge corrections, 6 runs: 4 to 29 s each on 4 vCPUs, summing to 70 s."]}}